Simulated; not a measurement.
{"formula": "Ca2CrNb2O8", "space_group": "P-1", "property": "band gap and magnetic moments under pressure", "method": {"name": "r²SCAN+U (U = 1 eV on Cr), from cells of slightly less and more volume with the shape and atoms relaxed, at 0 K", "program": "dft", "known_error": "In our tests of r²SCAN on nine mostly stiff crystals without moments, the gap's dE/d ln V was on average 1.0 eV from the measured one and its dE/dP 7 meV per GPa, though a soft crystal's error per GPa can be many times that, and those tests say nothing of a magnet's slopes."}, "notes": ["The remaining notes are on the crystal's structure and ground state.", "In our tests on oxides, the gap in r²SCAN with a U missed measured ones by 0.5 eV on average, and was about as often too wide as too narrow.", "r²SCAN+U can choose the wrong magnetic order, or give one to a crystal that really has none."], "caution": "The crystal's structure or ground state is in some doubt; see the notes after the results.", "values": {"gap_slope_with_pressure_meV_per_GPa": -114, "gap_slope_with_log_volume_eV": 9.32, "least_direct_gap_slope_with_log_volume_eV": 9.32, "log_moment_slope_with_log_volume": 0.22, "hydrostatic_bulk_modulus_GPa": 81.8}, "structure": {"cell": {"a": 5.374, "b": 6.507, "c": 9.759, "alpha": 105.47, "beta": 90.71, "gamma": 92.32}, "sites": [["Ca", "2i", 0.2471, 0.0404, 0.4158], ["Ca", "2i", 0.2539, 0.6166, 0.5833], ["Cr", "2i", 0.2623, 0.8464, 0.9928], ["Nb", "2i", 0.2428, 0.493, 0.2309], ["Nb", "2i", 0.2477, 0.2174, 0.7718], ["O", "2i", 0.0096, 0.3569, 0.6288], ["O", "2i", 0.0394, 0.2708, 0.1286], ["O", "2i", 0.0945, 0.735, 0.1479], ["O", "2i", 0.1605, 0.9583, 0.6317], ["O", "2i", 0.3336, 0.3553, 0.3721], ["O", "2i", 0.4088, 0.0708, 0.8898], ["O", "2i", 0.4286, 0.5086, 0.8564], ["O", "2i", 0.4938, 0.7606, 0.3717]], "relaxed_in": "r²SCAN+U (U = 1 eV on Cr)", "starting_structure": "a calculated one from the Materials Project"}, "ground_state": {"method": "r²SCAN+U", "program": "dft", "energy_above_hull_meV_per_atom": 122, "band_gap_eV": 1.68, "magnetic_order": "antiferromagnetic"}, "notes_on_the_results": {"notes": ["With 2% less and more volume (steps of 0.02 in ln V), and the shape and atoms relaxed, in the same magnetic order, the pressure changes by +1.79 and −1.48 GPa, which is a bulk modulus of 81.8 GPa. Each 1% of volume changes a by 0.10%, b by 0.40% and c by 0.35%, and the angles too.", "The r²SCAN+U gap changes by −184 meV when squeezed and by +189 meV when stretched, so dE/d ln V is 9.32 eV and dE/dP is −113.9 meV per GPa.", "The least direct gap changes by −182 meV when squeezed and by +191 meV when stretched, so its dE/d ln V is 9.32 eV and its dE/dP is −113.9 meV per GPa.", "The integral of the spin density's size, which is 0.31 μB per atom, changes by −0.48% when squeezed and by +0.41% when stretched, so d ln m/d ln V is 0.22.", "The remaining notes are on the crystal's structure and ground state.", "The lowest calculated mixture of competing phases rests on the fitted energy of Cr, with which that metal's compounds are usually off by 0.1 eV for each of its atoms, and seldom by over 0.3. Alloys and other metal-rich compounds of Cr are left out in r²SCAN+U, and one of them might lower the mixture."]}, "run_times": {"this_property": ["r²SCAN+U relaxation in a fixed cell, 11 runs (26 atoms, 120 k-points, spin-polarised): from 4.9 min (7 steps) to 9.1 min (6 steps) on 16 vCPUs (Intel Xeon), summing to 72 min.", "r²SCAN+U single point with band energies, 3 runs (26 atoms, 120 k-points, spin-polarised): from 2.0 min to 3.5 min (both of those: bands at 41 k-points) on 16 vCPUs (Intel Xeon), summing to 8.6 min.", "Together these used 22 vCPU-hours."]}}